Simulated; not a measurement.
{"material": "amorphous Si₇₈Al₂₂ oxynitride with 60% N", "nominal_atomic_percent": {"Al": 8.97, "N": 35.55, "O": 23.7, "Si": 31.79}, "how_its_cells_were_made": "The learned potential PET-MAD-S 1.6 cooled 6 melts of about 98 atoms (starting temperature 3800 to 4400 K) at 84 to 96 K/ps, with its pressure corrected to DFT's, to 45% of their starting temperature, and then to 300 K in a few ps. VASP, in r²SCAN+rVV10 without spin, then relaxed each glass's atoms and volume at 0 K. Springs kept the hot anions from pairing. So fast a quench leaves more disorder than a real glass has, and the composition may really crystallise or unmix.", "cell": "Number 2 of 6. One cell's values scatter about the glass's.", "atoms_in_the_cell": {"Al": 9, "N": 35, "O": 23, "Si": 31}, "structure": {"method": "A learned potential's quench, last relaxed in r²SCAN+rVV10 by our DFT code.", "cubic_cell_side_angstrom": 10.484, "positions_angstrom": {"Al": [[2.17, 0.03, 4.03], [1.04, 5.98, 7.59], [10.31, 9.73, 2.87], [6.69, 4.87, 4.97], [5.97, 5.84, 2.49], [5.85, 8.14, 8.02], [8.91, 6.61, 4.63], [8.98, 2.95, 9.44], [4.44, 0.22, 2.03]], "N": [[8.41, 1.73, 0.37], [9.18, 8.34, 5.2], [1.38, 4.3, 3.82], [1.62, 7.11, 9.04], [5.47, 4.23, 6.1], [8.27, 0.53, 5.87], [7.66, 8.41, 7.46], [8.39, 5.09, 5.43], [9.29, 0.67, 3.12], [2.12, 6.88, 3.39], [10.12, 3.07, 2.14], [7.61, 9.51, 10.38], [9.58, 7.96, 9.51], [2.98, 3.08, 10.03], [8.91, 4.51, 10.48], [2.43, 8.18, 1.07], [5.48, 7.62, 9.77], [3.02, 5.61, 5.96], [4.71, 2.05, 1.95], [1.16, 9.9, 9.73], [7.44, 2.2, 3.2], [9.5, 0.75, 8.64], [1.82, 4.54, 8.44], [4.69, 6.99, 1.99], [1.3, 1.62, 4.45], [5.35, 6.99, 6.64], [7.2, 1.22, 8.47], [0.5, 9.33, 7.36], [0.98, 5.51, 1.15], [1.47, 1.64, 7.74], [4.05, 7.82, 4.45], [8.94, 3.05, 7.46], [6.13, 5.25, 0.69], [5.27, 9.82, 8.7], [3.0, 2.99, 5.96]], "O": [[9.84, 6.5, 7.41], [1.33, 7.36, 5.94], [4.92, 1.66, 7.12], [6.59, 6.58, 4.16], [7.62, 6.16, 8.91], [2.83, 0.15, 5.71], [0.54, 4.49, 6.23], [1.26, 10.43, 2.09], [4.48, 5.05, 8.37], [0.83, 9.36, 4.38], [8.0, 6.96, 0.96], [0.31, 2.99, 9.99], [5.19, 2.06, 4.55], [5.45, 9.64, 1.23], [6.51, 9.03, 5.13], [9.71, 8.72, 1.65], [9.54, 2.77, 4.84], [5.18, 1.76, 9.8], [3.45, 9.7, 3.04], [9.95, 6.22, 3.33], [3.4, 5.8, 0.01], [5.91, 4.3, 3.38], [3.22, 0.52, 0.63]], "Si": [[3.4, 7.87, 2.68], [8.47, 1.4, 4.38], [7.65, 5.65, 10.48], [5.87, 9.22, 10.23], [4.98, 6.51, 0.38], [10.37, 4.18, 0.78], [0.61, 8.45, 8.92], [1.93, 6.75, 0.2], [7.91, 9.2, 5.99], [4.69, 2.74, 5.94], [8.76, 1.89, 1.99], [0.45, 2.85, 3.65], [5.55, 0.96, 8.43], [1.6, 2.94, 8.92], [8.15, 0.49, 9.74], [3.26, 4.61, 9.3], [0.29, 8.66, 5.79], [9.41, 3.96, 6.11], [8.74, 8.34, 0.46], [4.59, 5.49, 6.8], [2.69, 6.99, 4.99], [0.61, 0.28, 8.34], [0.95, 5.76, 2.91], [5.79, 2.64, 3.14], [8.47, 1.4, 7.38], [2.06, 4.29, 5.42], [4.01, 2.01, 0.36], [8.65, 7.25, 8.24], [1.96, 9.83, 0.73], [2.1, 1.55, 6.03], [5.58, 7.69, 5.1]]}}, "density": {"method": "The volume that VASP's r²SCAN+rVV10 gave after the learned potential's quench.", "known_error": "It was 4% from the measured density (root mean square) in 45 oxide glasses and dense films.", "g_per_cm3": 2.84}, "thermal_conductivity": {"method": "Calculated by the harmonic theory of Allen and Feldman, in r²SCAN+rVV10 without spin, by our plane-wave PAW DFT code. That relaxed the cell's atoms again at its volume, to 0.003 eV/Å, and found its force constants by perturbation theory, at 500 eV and Γ. They were interpolated to 4×4×4 wavevectors, with the long-ranged forces of the Born charges. A mode's diffusivity sums its couplings to the others by the heat flux, and we gave that sum's delta function a Gaussian's standard deviation of 1.7 meV, which is four spacings of the lower half of the modes. The modes have Bose–Einstein statistics, and the structure is frozen at every temperature. Anharmonicity, the long free paths of sound waves, any electrons' heat and a film's interfaces are left out.", "known_error": "It usually reads low, and it failed its check on films. For about 55 bulk oxide glasses at room temperature, it gave a median 0.8 of the measured value, and 0.65 to 1.1 for eight in ten. About a quarter of those were measured as diffusivities, which we multiplied by our own heat capacities. For 19 oxide and nitride films the median was 0.8 too, but that range was 0.5 to 1.6, and it predicted the changes between one laboratory's films no better than assuming none. In–Zn and In–Ga–Zn oxides read 0.45 to 0.75, and no oxide of Hf or Zr could be checked. Other temperatures are nearly unchecked, and the cold values can be much lower still, as Si₃N₄'s was at 100 K.", "cautions": ["Some of these results are doubtful; see the notes after them."], "at_300_k_w_per_m_k": 1.3, "along_x_y_and_z_at_300_k_w_per_m_k": [1.14, 1.29, 1.46], "by_temperature_w_per_m_k": {"100 K": 0.488, "150 K": 0.781, "200 K": 1.01, "250 K": 1.17, "300 K": 1.3, "400 K": 1.47, "500 K": 1.57, "600 K": 1.63}, "notes_on_the_results": {"cautions": ["In this cell, halving or doubling the Gaussian changes the value at 100 K by 11%."]}}, "dielectric_response": {"method": "Perturbation theory in r²SCAN+rVV10 by our DFT code, on a shifted 2×2×2 mesh, with the ions' part from the harmonic modes at Γ. One soft mode can dominate that part in a cell.", "known_error": "These weren't themselves checked against measurements. In 356 oxide cells both constants were a median 2% above those of a method in VASP, whose static constant erred by about 25% against measured oxides. That one was 1.6 to 1.8 times too high for five of nine films with much La or Zr, and only 0.4 to 0.6 of the four highest measured constants, those of Nb₂O₅, SrTa₂O₆, LaLuO₃ and a bismuth borate.", "electronic_dielectric_constant": 3.36, "static_dielectric_constant": 7.54, "mean_born_charges_e": {"Al": 2.8, "N": -2.27, "O": -1.98, "Si": 3.22}}, "run_times": ["r²SCAN+rVV10 relaxation, perturbation theory with a field and Allen–Feldman sums in our DFT code (98 atoms): 322 s on 16 vCPUs (AMD EPYC)."]}